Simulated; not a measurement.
{"formula": "BeS", "space_group": "F-43m", "property": "core-level shift in X-ray photoemission", "of": {"line": "Be 1s", "reference": "beryllium, in space group 194"}, "method": {"name": "r²SCAN without spin–orbit coupling, with a core electron taken out of one atom in a supercell of 32 atoms, and the valence electrons relaxed (ΔSCF). Our own script subtracts the reference crystal's result", "program": "VASP 6.6.1, with our DFT code and pydefect 0.10.1 for a charged supercell's images", "known_error": "In our tests on 31 lines of mostly covalent crystals with a gap and no oxygen or halogen, it missed the measured shifts by 0.3 eV on average, usually too high, and by about 0.9 in diamond, AlN and ZnS, while in ionic oxides most shifts were about 1 eV too high."}, "notes": ["The hole leaves the supercell charged. The screening part includes a correction of +0.54 eV for its periodic images, with the electrons' permittivity of 4.9 that our DFT code gives in r²SCAN.", "Counted from the valence band's top, as the known error's measurements of such crystals are too, a shift tells as much of that top as of the atom's charge. Counted from the Fermi level, as most spectra are, the line would lie higher by up to that top's real distance from the conduction band. The top is r²SCAN's, whose error differs between kinds of state, so a small shift between two crystals with unlike tops may be the functional's.", "A positive shift is a higher binding energy than the reference's. The initial-state part is from the level's depth in the ground state, and the screening part is positive where the hole is screened less well than in the reference. Satellites, vibrations and surfaces are left out.", "The level's depth is from the crystal's own cell, and the screening part from two runs of the supercell with the same settings, with the hole and without. There the hole's atom is a species of its own, and the others may have softer PAW files.", "The reference was calculated at its measured structure.", "The remaining notes are on the crystal's structure and ground state.", "The gap in r²SCAN is typically 20 to 30% too narrow, by our tests."], "values": {"binding_energy_from_the_valence_band_top_eV": 111.54, "binding_energy_shift_eV": -0.26, "initial_state_part_eV": -1.16, "screening_part_eV": 0.9, "counted_from": "the valence band's top", "reference_counted_from": "the Fermi level"}, "structure": {"cell": {"a": 4.869}, "sites": [["Be", "4a", 0, 0, 0], ["S", "4c", 0.25, 0.25, 0.25]], "relaxed_in": "r²SCAN", "starting_structure": "a measured one from the Crystallography Open Database"}, "ground_state": {"method": "r²SCAN", "program": "our DFT code", "energy_above_hull_meV_per_atom": 0, "magnetic_order": "none"}, "run_times": {"this_property": ["Our DFT code, r²SCAN DFPT permittivity and Born charges with their ground state (2 atoms, 7×7×7 k-mesh, 7×7×7 k-mesh for the density and further k-points of its own for the field's response): 4 s on 4 vCPUs (AMD EPYC).", "pydefect, image-charge correction: 2 s on 4 vCPUs (AMD EPYC).", "Its runs, timed or not, include those on its reference."]}}